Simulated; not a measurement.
{"formula": "Ti6In2N", "space_group": "P4/mmm", "property": "relaxed structure and formation energy", "method": {"name": "r²SCAN", "program": "dft", "known_error": "On alloys and other crystals with few anions or none in our tests, it missed measured formation enthalpies by 0.05 eV per atom and volumes by 1.5% on average. Its competing phases and elements may have used one too. Put on one zero, their energies agreed within 0.13 meV per atom in nine of ten, but about one magnetic run in fifty ended in another state."}, "notes": ["A learned potential took the relaxation's first steps, and DFT finished it. No distortion of lower symmetry was looked for, except any that an order of spins or orbitals brings, so the crystal may be unstable against one.", "The hull is built from a list of measured and predicted phases of these elements, in the same method. Most of those were relaxed by a learned potential and then loosely by DFT, which in a few left the potential's cell as it was.", "In our tests the cohesive energies of 22 transition metals missed by 0.4 eV per atom on average, and a compound carries its elements' errors in proportion.", "The states at the Fermi level are averaged over about 0.1 eV.", "A label such as Ti1 counts that element's sites, in the structure's order.", "The formation energy is relative to ω-Ti (lower in r²SCAN than its usual form), tetragonal In and N₂ molecules.", "r²SCAN can give a metal moments that are too large, or that the real one lacks, and can choose the wrong order."], "caution": "Some of these results are doubtful; see the notes after them.", "structure": {"cell": {"a": 4.149, "c": 8.557}, "sites": [["Ti", "2e", 0, 0.5, 0.5], ["Ti", "2f", 0, 0.5, 0], ["Ti", "2g", 0, 0, 0.2482], ["In", "2h", 0.5, 0.5, 0.2515], ["N", "1a", 0, 0, 0]], "relaxed_in": "r²SCAN", "before_relaxation": {"source": "a calculated one, made by putting other elements into a structure from the Materials Project or the Crystallography Open Database and relaxing it with the learned potential PET-OMat", "space_group": "P4/mmm", "cell": {"a": 4.181, "c": 8.407}, "sites": [["Ti", "2e", 0, 0.5, 0.5], ["Ti", "2f", 0, 0.5, 0], ["Ti", "2g", 0, 0, 0.2547], ["In", "2h", 0.5, 0.5, 0.2511], ["N", "1a", 0, 0, 0]]}}, "values": {"formation_energy_eV_per_atom": -0.629, "energy_above_hull_meV_per_atom": 34, "cohesive_energy_eV_per_atom": 4.82, "band_gap_eV": 0.0, "states_at_fermi_level_per_eV_per_atom": 0.69, "unenhanced_sommerfeld_coefficient_mJ_per_K2_per_mol_of_atoms": 1.62, "density_g_per_cm3": 5.98, "volume_Å3_per_atom": 16.37, "magnetic_order": "ferromagnetic", "kind_of_order_is_decided_in_this_method": false, "net_moment_μB_per_formula_unit": 4.77, "dimensions_of_bonding": 3, "is_polar": false, "nearest_neighbours_Å": {"Ti–N": 2.07, "Ti–In": 2.93, "Ti–Ti": 2.93}, "neighbours": {"Ti1": "8 Ti (4 at 2.93 and 4 at 2.99 Å) and 4 In at 2.97 Å [cuboctahedron]", "Ti2": "2 N at 2.07 Å (180° apart), 8 Ti (4 at 2.93 and 4 at 2.97 Å) and 4 In at 2.99 Å", "Ti3": "1 N at 2.12 Å, 4 In at 2.93 Å and 8 Ti (4 at 2.97 and 4 at 2.99 Å)", "In": "12 Ti (4 at 2.93, 4 at 2.97 and 4 at 2.99 Å) [cuboctahedron]", "N": "6 Ti (4 at 2.07 and 2 at 2.12 Å) [NTi₆ octahedron]"}, "lowest_mixture_of_other_formulas": [{"formula": "Ti3InN", "space_group": "Cmcm", "share_of_atoms": 0.556, "formation_energy_eV_per_atom": -1.004, "structure_is_from": "OQMD"}, {"formula": "Ti3In", "space_group": "Pm-3m", "share_of_atoms": 0.444, "formation_energy_eV_per_atom": -0.194, "structure_is_from": "the Materials Project"}], "energy_above_that_mixture_meV_per_atom": 15}, "notes_on_the_results": {"notes": ["The crystal lies 34 meV per atom above another structure of this formula, one built by analogy with a form of Ti₆In₂O, in space group P-3m1. That structure has a formation energy of −0.662 eV per atom and 16.3 Å³ per atom, and is listed with 9 atoms in its primitive cell. On its own mesh of k-points, that structure's gap is zero in r²SCAN (a full calculation may find another magnetic order).", "The magnetic order is undecided, since the lowest states are too close to rank with confidence."]}, "run_times": {"relaxation_and_ground_state": ["The learned potential PET-MAD, first guess at the structure, which DFT may not use (9 atoms): 15 s on 4 vCPUs (Intel Xeon).", "r²SCAN single point, 13 runs: from 7 s (9 atoms, 216 k-points, light settings) to 2.4 min (9 atoms, 216 k-points, spin-polarised, light settings) on 4 vCPUs, summing to 12 min.", "r²SCAN relaxation, 2 runs (9 atoms, 294 k-points, spin-polarised): 68 s (6 steps) and 71 s (8 steps) on 4 vCPUs (Intel Xeon).", "r²SCAN relaxation (18 atoms, 243 k-points, spin-polarised, 5 steps): 4 s on one H100 GPU.", "r²SCAN single point, 4 runs (spin-polarised): from 31 s (9 atoms, 216 k-points, light settings) to 3.5 min (18 atoms, 128 k-points, light settings) on 4 vCPUs, summing to 7.0 min.", "r²SCAN single point, 3 runs (18 atoms, 128 k-points, spin-polarised, light settings): 17 s to 1.8 min each on 16 vCPUs (AMD EPYC), summing to 2.5 min.", "r²SCAN relaxation (18 atoms, 168 k-points, spin-polarised, 9 steps): 14 min on 4 vCPUs (Intel Xeon 6975P-C).", "r²SCAN single point with band energies (9 atoms, 576 k-points, bands at 160 k-points, spin-polarised): 39 s on 4 vCPUs (AMD EPYC 9R45).", "Together these used 3.1 vCPU-hours and 4 s of an H100."]}}